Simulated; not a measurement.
{"material": "amorphous Si₇₇Mg₁₃Al₁₀ oxide", "family": "silicate, aluminate and oxynitride glasses", "design": {"Al": 10, "Mg": 13, "Sr": 0, "La": 0, "Y": 0, "Sc": 0, "Ta": 0, "Ti": 0, "nitrogen": 0}, "nominal_atomic_percent": {"Si": 27.3, "Mg": 4.61, "Al": 3.55, "O": 64.54}, "method": "A learned potential (a NEP fitted to r²SCAN) cooled 16 melts of about 399 atoms from 4022 K at 7 K/ps in LAMMPS. Anions were kept from pairing in the melts, and any percentage of N in the name is of the anions. The densities and neighbours are the potential's, at 300 K, over the 16 that stayed amorphous. The mean coordination counts the anions around a cation, which lie within 2.4 Å of Al, 2.7 Å of Mg and 2.1 Å of Si. The neighbours are counted in the same way. The rest are means over small cells, which the potential quenched faster. r²SCAN in the DFT code relaxed the atoms without spin, in a cell whose volume the potential had set, and HSE06 was run on the result. A gap lies between a cell's highest filled and lowest empty levels at Γ, so tail and defect states count. The formation energy is from the elements' crystals and O₂ and N₂ molecules, with no correction. The quench is many orders of magnitude faster than any real melt's, and the glass has no hydrogen or pores, so a deposited film may be denser or lighter. This composition may crystallise or unmix when it is really melted.", "check_against_measurements": {"summary": "This method's density was compared with 56 measurements on bulk silicate, aluminate and oxynitride glasses, of which 23 were new after the potential's last refit. It was 4% low on average and 11% low at worst, in the only glass with Ta, and a change between two glasses was off by 3.7% (root mean square). Only one glass had Ti, and every one with nitrogen also had Mg, Sr, Sc, Y or La. The number density is the same quantity over the known mean mass, so it has the same errors. No deposited film was compared, and nor was any gap, formation energy or coordination number.", "properties": {"density": {"bar": "met", "least_change_taken_as_resolved": "8%"}, "number density": {"bar": "met", "least_change_taken_as_resolved": "8%"}}}, "density_g_per_cm3": {"mean": 2.29, "standard_error": 0.01}, "atoms_per_nm3": {"mean": 68.719, "standard_error": 0.301}, "mean_coordination": {"mean": 4.078, "standard_error": 0.004}, "formation_energy_ev_per_atom": {"mean": -2.924, "standard_error": 0.01}, "r2scan_gap_ev": {"mean": 4.723, "standard_error": 0.054}, "hse06_gap_ev": {"mean": 5.822, "standard_error": 0.055}, "each_glass_density_g_per_cm3": [2.264, 2.223, 2.284, 2.231, 2.305, 2.305, 2.306, 2.336, 2.335, 2.316, 2.232, 2.344, 2.296, 2.259, 2.337, 2.273], "neighbours": {"Al": {"O": {"number": 4.04, "distance_angstrom": 1.773}}, "Mg": {"O": {"number": 4.568, "distance_angstrom": 2.094}}, "Si": {"O": {"number": 4.001, "distance_angstrom": 1.627}}}, "small_cells": {"asked": 6, "relaxed": 6, "with_hse06": 6, "whose_relaxation_ended_early": 0, "with_crystalline_order": 0}, "run_times": ["a learned potential's quench at 7 K/ps in LAMMPS, 4 melts to a run, 4 runs (398 to 400 atoms): 3,305 to 3,968 s each on 4 vCPUs (AMD EPYC, Intel Xeon).", "a learned potential's quench of 6 small cells in LAMMPS (79 atoms): 277 s on 4 vCPUs (AMD EPYC).", "r²SCAN relaxation, 6 runs (79 atoms): 22 to 56 s each on 16 vCPUs (AMD EPYC, Intel Xeon).", "r²SCAN single point, 6 runs (79 atoms): 6 to 20 s each on 16 vCPUs (AMD EPYC, Intel Xeon).", "HSE06 single point, 6 runs (79 atoms): 12 to 23 s each on 16 vCPUs (AMD EPYC, Intel Xeon)."]}